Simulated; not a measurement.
{"formula": "CaPd6Zn5", "space_group": "Cmmm", "property": "Bader charges", "method": {"name": "r²SCAN, with Bader's analysis of the density", "program": "our DFT code", "known_error": "In our tests on over 100 crystals, our DFT code's and VASP's mean charges of an element differed by 0.01 e in the median, and by about 0.3 e at most, in perchlorates, where our DFT code's match a calculation with all the electrons."}, "notes": ["Sites are numbered by element in the order of the structure's list, and are given only where an element's atoms differ by 0.05 e or more.", "A Bader charge is not an oxidation state: in a salt it's usually smaller, and in an alloy it also counts how the atoms share the space.", "Our own script averages the atoms' charges, and gives any maximum of the density on a bond between two like atoms of a non-metal or metalloid to those atoms.", "Electrons between the atoms, as in an electride, count as an atom's unless the density has a maximum there."], "structure": {"cell": {"a": 4.126, "b": 12.489, "c": 6.97}, "sites": [["Ca", "2a", 0, 0, 0], ["Pd", "4l", 0, 0.5, 0.2729], ["Pd", "8n", 0, 0.1713, 0.2659], ["Zn", "2d", 0, 0, 0.5], ["Zn", "4i", 0, 0.3238, 0], ["Zn", "4j", 0, 0.3351, 0.5]], "relaxed_in": "r²SCAN", "starting_structure": "a calculated one from the Alexandria database"}, "values": {"mean_charges_e": {"Ca": 1.3, "Pd": -0.54, "Zn": 0.39}, "charges_of_unlike_sites_e": {"Pd1": -0.6, "Pd2": -0.52, "Zn1": 0.44, "Zn2": 0.28, "Zn3": 0.47}, "mean_basin_volumes_Å3": {"Ca": 11.2, "Pd": 18.0, "Zn": 12.1}}, "ground_state": {"method": "r²SCAN", "program": "our DFT code", "energy_above_hull_meV_per_atom": 60, "magnetic_order": "none"}, "run_times": {"this_property": ["Our DFT code, r²SCAN single point with Bader charges (12 atoms, 480 k-points): 43 s on 4 vCPUs (AMD EPYC)."]}}